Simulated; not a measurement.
{"formula": "Hf6RuTe2", "space_group": "P-62m", "property": "Bader charges", "method": {"name": "r²SCAN, with Bader's analysis of the density", "program": "our DFT code", "known_error": "In our tests on over 100 crystals, our DFT code's and VASP's mean charges of an element differed by 0.01 e in the median, and by about 0.3 e at most, in perchlorates, where our DFT code's match a calculation with all the electrons."}, "notes": ["Sites are numbered by element in the order of the structure's list, and are given only where an element's atoms differ by 0.05 e or more.", "A Bader charge is not an oxidation state: in a salt it's usually smaller, and in an alloy it also counts how the atoms share the space.", "Our own script averages the atoms' charges, and gives any maximum of the density on a bond between two like atoms of a non-metal or metalloid to those atoms.", "Electrons between the atoms, as in an electride, count as an atom's unless the density has a maximum there.", "The values leave out spin–orbit coupling."], "structure": {"cell": {"a": 7.806, "c": 3.562}, "sites": [["Hf", "3f", 0.402, 0, 0], ["Hf", "3g", 0.7517, 0, 0.5], ["Ru", "1a", 0, 0, 0], ["Te", "2d", "1/3", "2/3", 0.5]], "relaxed_in": "r²SCAN", "starting_structure": "a calculated one from the Open Quantum Materials Database"}, "values": {"mean_charges_e": {"Hf": 0.97, "Ru": -2.4, "Te": -1.7}, "charges_of_unlike_sites_e": {"Hf1": 0.89, "Hf2": 1.04}, "mean_basin_volumes_Å3": {"Hf": 17.6, "Ru": 24.8, "Te": 28.9}}, "ground_state": {"method": "r²SCAN", "program": "our DFT code", "energy_above_hull_meV_per_atom": 68, "magnetic_order": "none"}, "run_times": {"this_property": ["Our DFT code, r²SCAN single point with Bader charges (9 atoms, 686 k-points): 2.5 min on 4 vCPUs (Intel Xeon)."]}}